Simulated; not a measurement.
{"material": "amorphous Nb₇₈Si₁₅Ti₇ oxide", "nominal_atomic_percent": {"Nb": 23.01, "O": 70.5, "Si": 4.42, "Ti": 2.06}, "how_its_cells_were_made": "The learned potential PET-MAD-S 1.6 cooled 6 melts of about 100 atoms (starting temperature 3400 to 3600 K) at 74 to 79 K/ps, with its pressure corrected to DFT's, to 45% of their starting temperature, and then to 300 K in a few ps. VASP, in r²SCAN+rVV10 without spin, then relaxed each glass's atoms and volume at 0 K. Springs kept the hot anions from pairing. So fast a quench leaves more disorder than a real glass has, and the composition may really crystallise or unmix.", "cell": "Number 6 of 6. One cell's values scatter about the glass's.", "atoms_in_the_cell": {"Nb": 22, "O": 69, "Si": 5, "Ti": 2}, "structure": {"method": "A learned potential's quench, last relaxed in r²SCAN+rVV10 by our DFT code.", "cubic_cell_side_angstrom": 11.393, "positions_angstrom": {"Nb": [[10.28, 5.13, 2.66], [9.22, 6.61, 7.82], [7.38, 5.31, 4.8], [4.09, 6.5, 1.67], [2.98, 1.09, 0.57], [0.33, 3.11, 0.24], [3.78, 2.1, 3.99], [4.68, 10.01, 0.58], [2.1, 0.25, 5.67], [10.64, 10.22, 5.77], [7.31, 4.86, 1.28], [0.57, 8.22, 8.47], [8.27, 1.56, 0.46], [9.36, 9.31, 0.54], [0.63, 2.51, 7.88], [6.65, 5.62, 9.07], [8.79, 1.0, 8.3], [3.55, 5.67, 5.12], [0.54, 11.1, 10.5], [6.99, 9.23, 9.28], [3.87, 11.02, 8.81], [6.7, 0.19, 3.39]], "O": [[3.58, 0.12, 4.54], [4.7, 1.23, 8.59], [1.64, 5.78, 5.32], [5.48, 9.89, 8.4], [2.08, 7.28, 8.0], [11.2, 9.71, 0.19], [9.62, 8.99, 4.8], [7.38, 3.48, 5.45], [5.05, 6.68, 9.1], [0.8, 1.14, 0.48], [0.74, 0.8, 7.17], [5.5, 10.81, 2.14], [2.98, 10.77, 7.2], [3.8, 9.76, 10.3], [9.0, 8.66, 2.26], [2.56, 5.41, 9.97], [2.24, 2.04, 5.38], [11.16, 6.58, 2.4], [8.7, 11.0, 0.45], [8.73, 5.36, 9.04], [4.65, 8.22, 1.21], [10.98, 6.29, 7.0], [4.66, 0.76, 0.01], [0.4, 3.87, 6.63], [5.97, 5.95, 2.04], [8.02, 0.96, 2.42], [0.49, 4.99, 0.01], [7.4, 7.47, 8.39], [2.37, 6.8, 0.76], [6.31, 9.78, 10.96], [7.84, 7.14, 4.07], [10.03, 8.23, 8.42], [6.16, 4.32, 7.96], [8.25, 5.99, 6.37], [8.46, 8.37, 10.7], [5.5, 1.83, 3.4], [2.94, 1.92, 2.35], [2.36, 0.51, 10.0], [7.33, 9.82, 3.9], [3.64, 3.96, 4.26], [11.35, 3.65, 2.09], [0.42, 9.21, 6.71], [5.03, 2.41, 6.2], [8.18, 10.46, 8.78], [3.62, 4.77, 7.04], [0.53, 7.23, 10.15], [0.28, 2.92, 9.72], [2.84, 10.72, 1.15], [4.05, 7.12, 6.32], [4.11, 4.83, 0.68], [9.85, 2.43, 0.37], [1.21, 9.76, 9.24], [3.51, 6.59, 3.41], [6.95, 0.81, 5.18], [6.72, 5.26, 10.89], [9.07, 5.4, 1.03], [5.61, 5.55, 4.93], [2.41, 3.06, 11.34], [7.94, 1.46, 10.04], [2.53, 2.7, 8.08], [0.53, 11.07, 4.68], [7.32, 1.72, 7.45], [7.11, 3.0, 0.99], [10.5, 5.07, 4.64], [4.48, 3.67, 9.71], [8.16, 4.63, 3.16], [10.53, 0.28, 9.58], [9.51, 11.28, 6.74], [9.97, 2.3, 7.91]], "Si": [[3.42, 4.22, 10.75], [1.46, 6.2, 10.96], [6.64, 2.16, 6.02], [8.38, 8.61, 3.78], [0.18, 5.27, 5.83]], "Ti": [[3.67, 6.39, 7.92], [4.31, 3.01, 7.94]]}}, "density": {"method": "The volume that VASP's r²SCAN+rVV10 gave after the learned potential's quench.", "known_error": "It was 4% from the measured density (root mean square) in 45 oxide glasses and dense films.", "g_per_cm3": 3.8}, "thermal_conductivity": {"method": "Calculated by the harmonic theory of Allen and Feldman, in r²SCAN+rVV10 without spin, by our plane-wave PAW DFT code. That relaxed the cell's atoms again at its volume, to 0.003 eV/Å, and found its force constants by perturbation theory, at 500 eV and Γ. They were interpolated to 4×4×4 wavevectors, with the long-ranged forces of the Born charges. A mode's diffusivity sums its couplings to the others by the heat flux, and we gave that sum's delta function a Gaussian's standard deviation of 1.2 meV, which is four spacings of the lower half of the modes. The modes have Bose–Einstein statistics, and the structure is frozen at every temperature. Anharmonicity, the long free paths of sound waves, any electrons' heat and a film's interfaces are left out.", "known_error": "It usually reads low, and it failed its check on films. For about 55 bulk oxide glasses at room temperature, it gave a median 0.8 of the measured value, and 0.65 to 1.1 for eight in ten. About a quarter of those were measured as diffusivities, which we multiplied by our own heat capacities. For 19 oxide and nitride films the median was 0.8 too, but that range was 0.5 to 1.6, and it predicted the changes between one laboratory's films no better than assuming none. In–Zn and In–Ga–Zn oxides read 0.45 to 0.75, and no oxide of Hf or Zr could be checked. Other temperatures are nearly unchecked, and the cold values can be much lower still, as Si₃N₄'s was at 100 K.", "cautions": ["Some of these results are doubtful; see the notes after them."], "at_300_k_w_per_m_k": 0.748, "along_x_y_and_z_at_300_k_w_per_m_k": [0.776, 0.687, 0.78], "by_temperature_w_per_m_k": {"100 K": 0.412, "150 K": 0.541, "200 K": 0.631, "250 K": 0.697, "300 K": 0.748, "400 K": 0.817, "500 K": 0.859, "600 K": 0.885}, "notes_on_the_results": {"cautions": ["In this cell, some interpolated modes away from Γ are imaginary, and are left out."]}}, "dielectric_response": {"method": "Perturbation theory in r²SCAN+rVV10 by our DFT code, on a shifted 2×2×2 mesh, with the ions' part from the harmonic modes at Γ. One soft mode can dominate that part in a cell.", "known_error": "These weren't themselves checked against measurements. In 356 oxide cells both constants were a median 2% above those of a method in VASP, whose static constant erred by about 25% against measured oxides. That one was 1.6 to 1.8 times too high for five of nine films with much La or Zr, and only 0.4 to 0.6 of the four highest measured constants, those of Nb₂O₅, SrTa₂O₆, LaLuO₃ and a bismuth borate.", "electronic_dielectric_constant": 3.95, "static_dielectric_constant": 17.2, "mean_born_charges_e": {"Nb": 5.96, "O": -2.36, "Si": 4.31, "Ti": 5.12}}, "run_times": ["r²SCAN+rVV10 relaxation, perturbation theory with a field and Allen–Feldman sums in our DFT code (98 atoms): 629 s on 16 vCPUs (AMD EPYC)."]}